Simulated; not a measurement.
{"formula": "KAgMg2Cl6", "space_group": "C2/c", "property": "electric field gradients and quadrupole couplings", "method": {"name": "r²SCAN+rVV10", "program": "dft", "known_error": "In our tests on 74 crystals, 83 quadrupole couplings of various elements lay typically 10% from the measured ones, and within 25% four times in five, though small ones can be far off."}, "notes": ["The gradients are for atoms at rest. Vzz is the tensor's principal value of largest size. A coupling is the size of eQVzz/h, for the isotope's tabulated quadrupole moment Q (Stone, IAEA, INDC(NDS)-0833, 2021). A site's number counts its element's sites in the structure's order.", "The remaining notes are on the crystal's structure and ground state.", "r²SCAN+rVV10 puts Cu's and Ag's filled d levels too high, so such a compound's gap is typically 1 to 2 eV too narrow, and can close."], "caution": "Some of these results are doubtful; see the notes after them.", "values": {"sites": {"K": {"Vzz_1e21_V_per_m2": -1.01, "asymmetry": 0.31, "isotope": "39K", "quadrupole_coupling_size_MHz": 1.47, "highest_NQR_line_MHz": 0.745}, "Ag": {"Vzz_1e21_V_per_m2": -11.1, "asymmetry": 0.1}, "Mg": {"Vzz_1e21_V_per_m2": -0.49, "asymmetry": 0.75, "isotope": "25Mg", "quadrupole_coupling_size_MHz": 2.35, "highest_NQR_line_MHz": 0.647}, "Cl1": {"Vzz_1e21_V_per_m2": 8.37, "asymmetry": 0.71, "Vzz_axis": "at 39° to its shortest bond (to Mg)", "isotope": "35Cl", "quadrupole_coupling_size_MHz": 16.5, "highest_NQR_line_MHz": 8.93}, "Cl2": {"Vzz_1e21_V_per_m2": 6.49, "asymmetry": 0.25, "Vzz_axis": "at 18° to its shortest bond (to Mg)", "isotope": "35Cl", "quadrupole_coupling_size_MHz": 12.8, "highest_NQR_line_MHz": 6.48}, "Cl3": {"Vzz_1e21_V_per_m2": 6.61, "asymmetry": 0.93, "Vzz_axis": "at 35° to its shortest bond (to Mg)", "isotope": "35Cl", "quadrupole_coupling_size_MHz": 13.1, "highest_NQR_line_MHz": 7.41}}}, "structure": {"cell": {"a": 13.377, "b": 11.997, "c": 7.374, "beta": 109.84}, "sites": [["K", "4e", 0, 0.1258, 0.25], ["Ag", "4e", 0, 0.7716, 0.25], ["Mg", "8f", 0.1869, 0.429, 0.2147], ["Cl", "8f", 0.1357, 0.2561, 0.0714], ["Cl", "8f", 0.1291, 0.0676, 0.6635], ["Cl", "8f", 0.1215, 0.4294, 0.4792]], "relaxed_in": "r²SCAN+rVV10", "starting_structure": "a calculated one from the Alexandria database"}, "ground_state": {"method": "r²SCAN+rVV10", "program": "dft", "energy_above_hull_meV_per_atom": 108, "magnetic_order": "none"}, "notes_on_the_results": {"notes": ["By Löwdin's projections, Cl1's p orbital along the axis of Vzz holds 1.83 electrons, and the two across it 1.95 each on average; Cl2's p orbital along the axis of Vzz holds 1.87 electrons, and the two across it 1.95 each on average; Cl3's p orbital along the axis of Vzz holds 1.87 electrons, and the two across it 1.95 each on average. These counts move charge from anions to cations, so they compare only between sites with like neighbours, and to about 0.03 electron. In our tests an imbalance of under 0.2 electron followed the gradient poorly.", "Where the asymmetry is near 1, Vzz's sign and axis say little."]}, "run_times": {"this_property": ["r²SCAN+rVV10 single point with electric field gradients (20 atoms, 75 k-points): 15 s on 16 vCPUs (Intel Xeon).", "r²SCAN+rVV10 single point (20 atoms, 75 k-points): 13 s on 16 vCPUs (Intel Xeon).", "Together these used 7.5 vCPU-minutes."]}}